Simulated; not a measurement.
{"material": "amorphous SiO₂/largely crystalline HfO₂ with an oxide layer of 50% Ba and 50% In", "family": "dipole layers between amorphous silica and largely crystalline hafnia", "design": {"dopant": "In", "codopant": "Ba", "share": 50}, "added_cations_1e14_per_cm2": {"Ba": 3.63, "In": 3.63}, "method": "Learned potentials made this structure. NEP89 quenched the two films, and PET-MAD relaxed them, and then, with every mass set to 25 u, melted the middle of the stack at 5000 K, held it at 3200 K for 4.5 ps, cooled it to 1400 K in 9 ps and then to 100 K, and relaxed it. r²SCAN at 500 eV (PAW, Γ point, dipole correction) then relaxed it for up to 12 steps, towards 0.12 eV/Å. Atoms tagged 0 stayed where the potentials put them, and those tagged 2 moved as one body. The undoped stacks' and crystalline oxides' values were calculated beforehand in the DFT code, with the same PAW files. A threshold shift is the vacuum step of a blank, which is the same stack with a layer of HfO₂, less this stack's.", "check_against_measurements": "This method missed its check: for six elements, differences between mean shifts were 0.32 V off, where 0.25 was allowed and predicting no change gives 0.44. That supports a large change's direction, and not its size. The other quantities are unchecked. No measured shift was compared for Ba. No measured shift was compared for In.", "limits": "There is no silicon channel, gate metal or fixed charge, and the layer was put at the interface by hand. The potentials have no explicit long-range electrostatics. PET-MAD's energies favour large dipoles more than r²SCAN's do, so it probably exaggerates differences between layers. The slab's free faces can set its gap. The melt's height is fixed by an assumed volume for each oxide, which the added thickness mostly repeats.", "note": "This is one small glass. Its step scatters from glass to glass by 0.6 to 1.2 V, depending on the layer, so only the mean of many is a prediction. A state's shares are as the DFT code divides it among the atoms, and another division would give other shares.", "zero_of_the_shifts": "The blank only adds HfO₂ to HfO₂, which should shift nothing, yet its vacuum step lies 0.26 ± 0.05 V from that of the stack with no layer, for an unknown cause. So the zero of these shifts is unsure by about that much, and those from the blank were mostly more negative than the measured ones.", "threshold_shift_of_all_cells_V": {"mean": -0.942, "standard_error": 0.076, "cells": 127, "mean_from_the_stack_with_no_layer": -0.672}, "r2SCAN": {"vacuum_step_hafnia_less_silica_eV": 0.078, "slab_gap_eV": 3.029, "highest_filled_state_shares": {"O": 0.95, "Si": 0.0, "Hf": 0.03, "Ba": 0.01, "In": 0.0}, "lowest_empty_state_shares": {"O": 0.58, "Si": 0.04, "Hf": 0.06, "Ba": 0.03, "In": 0.29}, "threshold_shift_V": -0.532, "largest_force_left_eV_per_angstrom": 0.112, "dopants": {"Ba": {"effective_coordination_number": 6.69, "oxygen_bond_angstrom": 2.767, "share_of_its_oxygens_on_Si": 0.43, "share_of_its_oxygens_on_Hf": 0.61}, "In": {"effective_coordination_number": 4.83, "oxygen_bond_angstrom": 2.146, "share_of_its_oxygens_on_Si": 0.38, "share_of_its_oxygens_on_Hf": 0.62}}, "Si_O_Si_bridges": 45, "oxygens_on_one_Si": 7, "O_O_bonds": 0}, "structure_from_the_learned_potentials": {"cell_angstrom": [10.5, 10.5, 30.0], "elements": "O O Si Si Si O O O Si O O Si O O Si O Si O Si Si O O O O O Si O Si O O O O Si O Si Si O O Si O O O O Si O O O O O O Si O O Si O O O O O O Si O Si O Si Si O O O Si Si O O O O O O O Hf O O Hf O Hf O Hf Hf O Hf O Hf Hf O O Hf O O O Hf O O O O O O Hf O O Hf O O Hf O O Hf O Hf O Hf O Hf Hf Hf O Hf O Hf O O O Hf O O O O O O O O O Hf O O Hf O Ba In O O O O O O Ba In In O O Ba Ba In O", "tags": "111000111001100110111010000111100000001000100111101011110011111010111000221111211121221112211211222122211221112111112111122122111212121122111112111111111111111111", "positions_angstrom": [[5.639, 10.075, 11.244], [9.246, 0.615, 11.078], [1.082, 6.311, 11.613], [5.177, 0.056, 7.219], [10.236, 8.836, 7.605], [8.065, 0.122, 8.918], [3.213, 4.49, 13.641], [2.164, 10.239, 10.712], [8.218, 1.867, 11.375], [1.141, 4.42, 7.999], [4.697, 5.555, 6.039], [2.032, 5.167, 14.552], [9.282, 3.109, 11.097], [2.021, 5.082, 5.634], [1.091, 3.98, 6.432], [2.068, 7.723, 11.74], [5.24, 9.398, 12.631], [6.965, 6.523, 7.182], [9.0, 9.918, 10.028], [4.806, 4.765, 9.938], [1.261, 6.296, 9.928], [5.476, 10.496, 8.782], [8.288, 6.66, 9.63], [4.266, 1.364, 6.82], [8.49, 2.088, 7.19], [3.159, 6.142, 6.164], [2.283, 10.496, 5.849], [5.511, 0.787, 10.193], [1.281, 6.2, 13.455], [1.435, 2.297, 10.521], [5.42, 6.144, 10.604], [9.384, 10.019, 6.809], [2.674, 8.983, 6.362], [4.204, 9.258, 6.94], [2.622, 1.268, 6.832], [8.585, 3.684, 6.846], [8.774, 4.814, 8.026], [2.877, 6.382, 7.752], [2.464, 1.162, 9.98], [6.706, 0.15, 6.613], [2.934, 7.616, 5.481], [1.292, 8.655, 7.194], [1.008, 9.752, 13.049], [8.154, 0.487, 7.34], [1.854, 2.555, 6.254], [8.312, 8.804, 10.985], [3.24, 4.661, 9.6], [0.484, 2.392, 12.99], [4.817, 3.83, 11.334], [9.471, 7.399, 7.412], [4.676, 3.968, 13.01], [7.084, 4.106, 6.255], [7.616, 6.507, 12.139], [0.418, 3.064, 11.527], [6.798, 1.789, 10.515], [5.43, 7.804, 12.65], [10.009, 3.853, 6.0], [5.543, 4.683, 8.402], [3.619, 9.64, 12.833], [10.057, 7.0, 11.794], [8.619, 7.226, 11.081], [5.705, 5.259, 13.209], [2.214, 9.297, 12.024], [2.164, 1.002, 8.392], [5.983, 6.406, 12.106], [2.068, 5.464, 8.815], [0.79, 4.632, 11.672], [4.042, 1.51, 10.267], [7.856, 1.912, 12.947], [8.352, 6.4, 8.045], [6.032, 5.204, 6.929], [10.206, 9.215, 9.186], [9.305, 3.426, 22.875], [1.799, 10.286, 22.256], [9.814, 1.919, 21.001], [6.335, 0.945, 16.088], [1.052, 0.898, 16.186], [4.822, 6.856, 18.846], [3.242, 8.687, 22.705], [9.135, 2.112, 15.421], [5.214, 6.056, 16.207], [3.956, 7.185, 17.109], [9.884, 8.77, 24.519], [5.435, 3.693, 21.006], [1.83, 1.691, 24.181], [3.011, 1.65, 22.518], [7.582, 0.772, 14.61], [4.956, 5.698, 21.474], [1.105, 9.587, 17.365], [4.059, 3.468, 22.671], [8.616, 1.507, 22.67], [0.516, 0.209, 20.556], [2.428, 6.079, 15.874], [6.74, 4.842, 23.415], [5.837, 0.001, 21.545], [2.136, 5.229, 20.579], [9.696, 7.12, 22.634], [7.142, 7.833, 24.446], [5.867, 6.706, 23.494], [4.49, 1.553, 20.863], [9.81, 10.261, 22.38], [1.434, 3.642, 22.381], [1.911, 8.738, 24.335], [7.018, 1.962, 21.423], [4.658, 8.98, 16.69], [0.556, 7.013, 24.095], [1.653, 6.902, 22.396], [1.826, 0.151, 18.96], [5.865, 7.523, 20.37], [3.095, 8.206, 20.788], [1.822, 5.117, 24.404], [3.212, 1.943, 19.146], [9.064, 9.884, 14.507], [4.09, 1.204, 17.581], [8.69, 8.878, 19.166], [9.73, 6.743, 15.203], [8.65, 5.33, 22.636], [7.7, 7.014, 19.33], [0.749, 3.786, 20.314], [4.39, 3.608, 19.365], [8.637, 5.272, 18.891], [2.953, 5.263, 22.695], [0.442, 3.475, 24.075], [0.156, 5.855, 18.729], [8.312, 8.629, 23.041], [9.826, 1.51, 24.363], [5.72, 10.367, 17.828], [0.141, 8.654, 20.201], [7.182, 4.019, 19.787], [7.309, 10.423, 23.039], [1.569, 7.176, 20.122], [9.846, 5.3, 24.416], [5.35, 9.553, 19.763], [5.326, 8.478, 22.258], [1.575, 8.74, 15.664], [9.97, 8.507, 17.515], [3.872, 6.853, 23.756], [4.238, 0.11, 22.943], [1.658, 3.119, 18.492], [7.304, 6.91, 21.98], [8.23, 2.103, 19.596], [1.862, 1.904, 20.784], [7.592, 9.231, 20.872], [0.618, 10.36, 23.969], [9.558, 3.262, 18.581], [3.81, 0.772, 15.031], [0.076, 0.864, 14.272], [7.371, 9.257, 17.746], [0.949, 4.123, 15.255], [2.057, 7.751, 18.152], [6.073, 10.048, 13.829], [5.084, 2.706, 13.874], [6.7, 1.419, 18.704], [9.096, 4.413, 13.984], [0.265, 2.772, 16.859], [0.545, 6.634, 16.848], [9.42, 0.321, 19.154], [8.14, 5.154, 17.018], [5.854, 3.736, 17.043], [7.274, 7.496, 15.878], [0.234, 8.148, 14.145], [9.6, 4.901, 20.838]]}, "structure_after_r2SCAN": {"cell_angstrom": [10.5, 10.5, 30.0], "elements": "O O Si Si Si O O O Si O O Si O O Si O Si O Si Si O O O O O Si O Si O O O O Si O Si Si O O Si O O O O Si O O O O O O Si O O Si O O O O O O Si O Si O Si Si O O O Si Si O O O O O O O Hf O O Hf O Hf O Hf Hf O Hf O Hf Hf O O Hf O O O Hf O O O O O O Hf O O Hf O O Hf O O Hf O Hf O Hf O Hf Hf Hf O Hf O Hf O O O Hf O O O O O O O O O Hf O O Hf O Ba In O O O O O O Ba In In O O Ba Ba In O", "tags": "111000111001100110111010000111100000001000100111101011110011111010111000221111211121221112211211222122211221112111112111122122111212121122111112111111111111111111", "positions_angstrom": [[5.661, 10.188, 11.227], [9.236, 0.665, 11.046], [1.065, 6.379, 11.522], [5.177, 0.056, 7.219], [10.236, 8.836, 7.605], [8.065, 0.122, 8.918], [3.174, 4.519, 13.495], [2.232, 10.28, 10.618], [8.204, 1.946, 11.236], [1.141, 4.42, 7.999], [4.697, 5.555, 6.039], [1.966, 5.223, 14.364], [9.26, 3.158, 10.879], [2.021, 5.082, 5.634], [1.091, 3.98, 6.432], [2.092, 7.767, 11.589], [5.233, 9.453, 12.575], [6.965, 6.523, 7.182], [9.008, 9.944, 10.025], [4.809, 4.802, 9.909], [1.225, 6.353, 9.836], [5.476, 10.496, 8.782], [8.262, 6.685, 9.61], [4.266, 1.364, 6.82], [8.49, 2.088, 7.19], [3.159, 6.142, 6.164], [2.283, 10.496, 5.849], [5.513, 0.859, 10.145], [1.282, 6.268, 13.273], [1.447, 2.36, 10.453], [5.393, 6.204, 10.544], [9.384, 10.019, 6.809], [2.674, 8.983, 6.362], [4.204, 9.258, 6.94], [2.622, 1.268, 6.832], [8.585, 3.684, 6.846], [8.774, 4.814, 8.026], [2.877, 6.382, 7.752], [2.482, 1.225, 9.954], [6.706, 0.15, 6.613], [2.934, 7.616, 5.481], [1.292, 8.655, 7.194], [0.969, 9.833, 12.83], [8.154, 0.487, 7.34], [1.854, 2.555, 6.254], [8.268, 8.852, 10.962], [3.233, 4.691, 9.617], [0.393, 2.495, 12.844], [4.863, 3.857, 11.265], [9.471, 7.399, 7.412], [4.66, 4.037, 12.917], [7.084, 4.106, 6.255], [7.612, 6.527, 12.086], [0.37, 3.151, 11.384], [6.801, 1.871, 10.357], [5.468, 7.87, 12.57], [10.009, 3.853, 6.0], [5.543, 4.683, 8.402], [3.61, 9.645, 12.742], [10.055, 7.118, 11.702], [8.596, 7.282, 11.041], [5.678, 5.326, 13.131], [2.222, 9.323, 11.91], [2.164, 1.002, 8.392], [5.974, 6.462, 12.036], [2.068, 5.464, 8.815], [0.724, 4.709, 11.526], [4.054, 1.6, 10.21], [7.784, 2.042, 12.783], [8.352, 6.4, 8.045], [6.032, 5.204, 6.929], [10.206, 9.215, 9.186], [9.116, 3.694, 22.478], [1.61, 10.554, 21.859], [9.625, 2.186, 20.619], [6.192, 1.232, 15.831], [0.988, 1.007, 15.891], [4.703, 7.106, 18.446], [3.052, 8.954, 22.308], [9.041, 2.183, 15.236], [5.082, 6.331, 15.81], [3.816, 7.419, 16.734], [9.694, 9.038, 24.123], [5.253, 3.961, 20.619], [1.64, 1.959, 23.784], [2.821, 1.918, 22.121], [7.497, 0.931, 14.463], [4.78, 5.974, 21.08], [0.998, 9.719, 17.073], [3.869, 3.736, 22.274], [8.427, 1.775, 22.274], [0.331, 0.482, 20.179], [2.348, 6.133, 15.678], [6.551, 5.11, 23.019], [5.652, 0.264, 21.165], [1.953, 5.484, 20.194], [9.506, 7.388, 22.237], [6.953, 8.101, 24.049], [5.678, 6.974, 23.098], [4.298, 1.808, 20.477], [9.621, 10.529, 21.983], [1.245, 3.91, 21.985], [1.721, 9.006, 23.938], [6.826, 2.254, 21.042], [4.456, 9.253, 16.344], [0.367, 7.28, 23.698], [1.464, 7.17, 21.999], [1.67, 0.391, 18.607], [5.706, 7.777, 19.99], [2.894, 8.483, 20.397], [1.633, 5.385, 24.007], [3.038, 2.19, 18.792], [8.976, 9.982, 14.236], [3.923, 1.445, 17.24], [8.524, 9.154, 18.76], [9.616, 6.833, 14.91], [8.46, 5.598, 22.239], [7.534, 7.289, 18.876], [0.55, 4.058, 19.93], [4.203, 3.868, 18.985], [8.439, 5.516, 18.482], [2.764, 5.531, 22.299], [0.252, 3.742, 23.679], [-0.032, 6.072, 18.382], [8.123, 8.897, 22.644], [9.636, 1.777, 23.966], [5.548, 10.601, 17.5], [-0.044, 8.932, 19.791], [6.995, 4.299, 19.385], [7.12, 10.691, 22.642], [1.369, 7.42, 19.798], [9.657, 5.568, 24.019], [5.177, 9.789, 19.39], [5.137, 8.746, 21.861], [1.459, 8.795, 15.382], [9.82, 8.699, 17.147], [3.682, 7.121, 23.359], [4.048, 0.378, 22.546], [1.491, 3.365, 18.126], [7.123, 7.188, 21.576], [8.041, 2.364, 19.224], [1.664, 2.172, 20.4], [7.417, 9.497, 20.463], [0.428, 10.627, 23.572], [9.386, 3.513, 18.226], [3.636, 0.929, 14.78], [-0.018, 0.934, 14.039], [7.241, 9.569, 17.307], [0.853, 4.201, 15.016], [1.93, 7.939, 17.844], [6.049, 10.091, 13.776], [5.101, 2.801, 13.784], [6.487, 1.666, 18.397], [8.951, 4.522, 13.869], [0.135, 2.868, 16.587], [0.454, 6.801, 16.526], [9.244, 0.602, 18.752], [7.95, 5.299, 16.609], [5.622, 3.942, 16.672], [7.162, 7.7, 15.549], [0.039, 8.301, 13.892], [9.394, 5.165, 20.443]]}, "run_times": ["melt and quench of 2 cells with the learned potential PET-MAD, 64 runs (162 atoms): 2,210 to 11,181 s each on 4 vCPUs (AMD EPYC, Intel Xeon).", "r²SCAN relaxation, 127 runs (162 atoms): 112 to 1,257 s each on 16 vCPUs (AMD EPYC, Intel Xeon).", "HSE06 single point, 4 runs (162 atoms): 539 to 985 s each on 16 vCPUs (AMD EPYC, Intel Xeon)."]}